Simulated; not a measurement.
{"formula": "NaLa6OsI12", "space_group": "R-3", "property": "Bader charges", "method": {"name": "r²SCAN+rVV10, with Bader's analysis of the density", "program": "our DFT code", "known_error": "In our tests on over 100 crystals, our DFT code's and VASP's mean charges of an element differed by 0.01 e in the median, and by about 0.3 e at most, in perchlorates, where our DFT code's match a calculation with all the electrons."}, "notes": ["A Bader charge is not an oxidation state: in a salt it's usually smaller, and in an alloy it also counts how the atoms share the space.", "Our own script averages the atoms' charges, and gives any maximum of the density on a bond between two like atoms of a non-metal or metalloid to those atoms.", "The values leave out spin–orbit coupling.", "The remaining notes are on the crystal's structure and ground state.", "With spin–orbit coupling a gap in r²SCAN+rVV10 is usually too narrow, so it needn't be nearer the real one than the gap without.", "r²SCAN+rVV10 can choose the wrong magnetic order, or give one to a crystal that really has none."], "caution": "The crystal's structure or ground state is in some doubt; see the notes after the results.", "values": {"mean_charges_e": {"Na": 0.86, "La": 1.63, "Os": -2.42, "I": -0.69}, "mean_basin_volumes_Å3": {"Na": 10.0, "La": 23.9, "Os": 38.0, "I": 52.1}}, "structure": {"cell": {"a": 16.133, "c": 11}, "sites": [["Na", "3a", 0, 0, 0], ["La", "18f", 0.0455, 0.1621, 0.3481], ["Os", "3b", 0, 0, 0.5], ["I", "18f", 0.0196, 0.5883, 0.1653], ["I", "18f", 0.0515, 0.1829, 0.8368]], "relaxed_in": "r²SCAN+rVV10", "starting_structure": "a measured one from the Crystallography Open Database"}, "ground_state": {"method": "r²SCAN+rVV10", "program": "our DFT code", "energy_above_hull_meV_per_atom": 0, "magnetic_order": "antiferromagnetic"}, "notes_on_the_results": {"notes": ["The remaining notes are on the crystal's structure and ground state.", "The ground state's band edges weren't searched for again with spin–orbit coupling, so its gap with that may be too wide.", "Where a spin is spread over several atoms, as here, the gap in r²SCAN+rVV10 was typically about half of HSE06's in our tests."]}, "run_times": {"this_property": ["Our DFT code, r²SCAN+rVV10 single point with Bader charges (40 atoms, 32 k-points, spin-polarised): 3.9 min on 16 vCPUs (AMD EPYC)."]}}